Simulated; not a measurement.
{"formula": "CuRuI6", "space_group": "C2/m", "property": "plasma frequency and Fermi velocity", "method": {"name": "r²SCAN+U+rVV10 (U = 3 eV on Cu)", "program": "The DFT code and BoltzTraP2 26.3.1", "known_error": "In our tests on 28 metals, its plasma frequencies missed the measured ones by 13% in the median and were mostly too high, most of all in the magnets Fe and FeSn, at 1.7 and 2.6 times the measured."}, "notes": ["BoltzTraP2 interpolated the bands from 932 irreducible k-points. The sums over the Fermi surface are at 300 K, without spin–orbit coupling. The plasma frequency is Drude's, unscreened. All electrons are taken to have one mean free path λ, which isn't calculated. Correlations that make electrons heavier are left out.", "These figures depend on the U, and this method can leave a real Mott insulator metallic.", "These are the figures of the magnetic order that is given, and can change much with that order.", "The remaining notes are on the crystal's structure and ground state.", "The magnetic orders were compared without spin–orbit coupling, which is strong on Ru, and can change which is lowest.", "r²SCAN+U+rVV10 can choose the wrong magnetic order, or give one to a crystal that really has none."], "caution": "The crystal's structure or ground state is in some doubt; see the notes after the results.", "structure": {"cell": {"a": 6.912, "b": 11.74, "c": 6.366, "beta": 93.98}, "sites": [["Cu", "2a", 0, 0, 0], ["Ru", "2c", 0, 0, 0.5], ["I", "4i", 0.3176, 0, 0.7698], ["I", "8j", 0.162, 0.1625, 0.2713]], "relaxed_in": "r²SCAN+U+rVV10 (U = 3 eV on Cu)", "starting_structure": "a calculated one from the Alexandria database"}, "values": {"plasma_frequency_eV": 1.36, "rms_fermi_velocity_1e5_m_per_s": 1.81, "resistivity_times_mean_free_path_1e-16_ohm_m2": 52.7, "lowest_plasma_frequency_eV": 0.94, "highest_plasma_frequency_eV": 1.87, "resistivity_times_mean_free_path_along_best_axis_1e-16_ohm_m2": 29.8, "resistivity_times_mean_free_path_along_worst_axis_1e-16_ohm_m2": 106}, "ground_state": {"method": "r²SCAN+U+rVV10", "program": "dft", "energy_above_hull_meV_per_atom": 85, "magnetic_order": "antiferromagnetic"}, "notes_on_the_results": {"notes": ["The plasma frequency is 1.87 eV normal to the ab plane, 1.07 along a and 0.94 along b, with a root mean square of 1.36. On their own k-mesh, these sums have 0.69 states per eV and atom at the Fermi level.", "The resistivity times λ is 29.8 × 10⁻¹⁶ Ω m² normal to the ab plane, 71.9 along a and 106 along b, with a harmonic mean of 52.7.", "The remaining notes are on the crystal's structure and ground state.", "The crystal's relaxation moved far from the starting structure.", "The crystal comes out as a metal with its U, which suits insulators: a U favours moments, and an order of charges or orbitals that would open a gap can be missed."]}, "run_times": {"this_property": ["r²SCAN+U+rVV10 single point with band energies, 9 runs (16 atoms, 180 k-points, spin-polarised): from 88 s (bands at 52 k-points) to 3.5 min (bands at 320 k-points) on 16 vCPUs (Intel Xeon), summing to 23 min.", "BoltzTraP2, band interpolation and Boltzmann transport, 4 runs (16 atoms, 18 bands): from 2 s (52 irreducible k-points) to 13 s (932 irreducible k-points) on 4 vCPUs (AMD EPYC), summing to 23 s.", "Together these used 6.2 vCPU-hours."]}}